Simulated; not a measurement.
{"formula": "KMn(CO3)F", "space_group": "P-6c2", "property": "magnetocrystalline anisotropy and orbital moments", "method": {"name": "r²SCAN with spin–orbit coupling, in the projected form, by second variation, without the spins' canting", "program": "dft", "known_error": "On insulators with first-row d³ or high-spin d⁵ ions in our tests, it missed the measured anisotropy by up to 0.35 meV per magnetic atom. On eight of those in the DFT code, second variation missed by up to 0.13 meV, which was half of that crystal's measured value, and gave the wrong sign for one with a tiny anisotropy. r²SCAN has no unique form for spins that can tilt. On 60 random magnets with small cells, in the DFT code but with older PAW data and coarser k-meshes, the spin–orbit part in its multicollinear form, which we trust less, differed from the projected form's by a median of 21%, and had the other sign for 6."}, "notes": ["These values belong to the calculated collinear order, which may well not be the real one, and another order would have others.", "Spin–orbit coupling is added to the collinear state by second variation. In r²SCAN the spin moments within atomic spheres are Mn ±4.18 μB. This calculation leaves out the U, so its moments and gap differ from the ground state's. Without spin–orbit coupling, and on a rough k-mesh, the gap is about 3.6 eV.", "The anisotropy is for 0 K, and includes the dipolar energy. We haven't tested the orbital moments against measurements.", "The remaining notes are on the crystal's structure and ground state.", "In our tests on oxides of divalent Mn or Ni, the gap in r²SCAN with a U was mostly too narrow, by up to 1.8 eV.", "r²SCAN+U can choose the wrong magnetic order, or give one to a crystal that really has none."], "structure": {"cell": {"a": 5.118, "c": 8.456}, "sites": [["K", "2a", 0, 0, 0], ["Mn", "2d", "1/3", "2/3", 0.25], ["C", "2f", "2/3", "1/3", 0.25], ["O", "6k", 0.3949, 0.1094, 0.25], ["F", "2c", "1/3", "2/3", 0]], "relaxed_in": "r²SCAN+U (U = 1.7 eV on Mn)", "starting_structure": "a calculated one from the Open Quantum Materials Database"}, "values": {"anisotropy_constant_MJ_per_m3": 0.026, "anisotropy_energy_meV_per_magnetic_atom": 0.015, "easy_axis": "c", "hard_axis": "[120]", "direction_is_clear_of_the_known_error": false, "orbital_moments_μB": {"spins along c": {"Mn": 0.001}, "spins along a": {"Mn": 0.002}}}, "ground_state": {"method": "r²SCAN+U", "program": "dft", "energy_above_hull_meV_per_atom": 0, "magnetic_order": "antiferromagnetic"}, "notes_on_the_results": {"notes": ["In the calculated order, spins are opposed in all of the Mn–Mn pairs at 4.23 Å and in 2/3 at 5.12 Å. The real crystal's pattern can be another.", "The easiest direction comes out as c. Spins along a cost 0.0155 meV per magnetic atom more, and along [120], the hardest, 0.0459. The barrier between the first two is K = 0.0258 MJ/m³. K is less than semilocal functionals usually miss by in an insulator, so which direction is easier isn't settled. The order has less symmetry than the crystal, and this is for the domain whose spins are reversed by the shortest step along [110] and kept by that along a.", "In meV per magnetic atom, the energy along a less that along c is made of +0.060 from spin–orbit coupling in second variation and −0.045 from the dipolar fields between the atoms (without a sample's shape). Half the change in each element's spin–orbit energy is K +0.000, Mn +0.078, C +0.000, O +0.002, F −0.019. That splits what two elements cause together equally between them, and would add up to the first part if second order were exact.", "Orbital moments are means over a site's atoms, projected on orthogonalised (Löwdin) atomic orbitals, in second variation, and positive where parallel to the atom's spin.", "The dipolar part is summed over the spin density of the run without spin–orbit coupling. It leaves out each atom's field on itself, taking an atom to be all the points that lie nearest to it. With touching spheres as the atoms, it would be −0.054 meV per magnetic atom, in place of −0.045.", "In its projected form, r²SCAN sees the spin density only along the direction that is being tested, so a tilt of the spins away from that direction has no exchange field. Symmetry lets the spins cant when they lie along some of these directions. The projected form leaves out the energy of that canting, which can exceed the whole anisotropy, and reverse its sign. Second variation in the multicollinear form, which includes canting but can also give an ion a false anisotropy, above all one of spin ½, would make the whole energy along a less that along c +0.052 meV per magnetic atom, in place of +0.015.", "The finest k-mesh has 360 points, with a smearing of 0.05 eV. The directions are compared by their free energies at that smearing. The PAW data and the cutoff, of 627 eV, are the defaults of the DFT code."]}, "run_times": {"this_property": ["r²SCAN single point (28 atoms, 45 k-points, spin-polarised): 85 s on 4 vCPUs (Intel Xeon).", "NumPy and SciPy, dipolar sum over the spin density: 43 s on 4 vCPUs (Intel Xeon).", "r²SCAN single point with force-theorem magnetic anisotropy, continued from the converged state, 2 runs (28 atoms, 45 k-points, 360-point k-mesh for the non-self-consistent bands, spin-polarised): 18 to 20 min each on 4 vCPUs (Intel Xeon).", "Together these used 2.7 vCPU-hours."]}}